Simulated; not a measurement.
{"conductor": "NiAl (CsCl type)", "boundary": "Σ3 (112)[1-10] symmetric tilt boundary", "disorientation_deg": 60.0, "guest": "N as an interstitial", "series": ["The resistance that guests add to the Σ3 (112)[1-10] symmetric tilt boundary of NiAl (CsCl type)", "The resistance that N adds to conductors' grain boundaries"], "method": "Landauer transmission at zero bias between two semi-infinite perfect crystals, from plane-wave PAW DFT in our DFT code, in r²SCAN, PBEsol and LAK (the meta-GGA of Lebeda, Aschebrock and Kümmel), all on one structure. The junction's potential comes from a slab of 87 atoms, with about 15 Å or more of each crystal, k-points that span 38 Å or more, a Gaussian smearing of 0.1 eV and no search for lower electronic states. The program then solved that slab again with Fermi–Dirac occupations at 300 K, on k-points that it chose for an error of 1% in the resistance (416 inequivalent ones in r²SCAN, where the table of runs counts the first run's). Each crystal's potential comes from a bulk run of its own. The plane waves fade out smoothly around 510 eV in r²SCAN, 480 eV in PBEsol and 570 eV in LAK. The conductance per area, G, is averaged over the electrons' energies at 300 K, with the atoms at rest, and is summed over 941 inequivalent k-points in r²SCAN, which the program refined. With G₁ and G₂ the perfect crystals' ballistic conductances, the specific resistance is 1/G − (1/G₁ + 1/G₂)/2, a formula that takes the arriving electrons' directions to be randomised. 1 fΩ m² is 10⁻¹⁵ Ω m². Those sizes and methods are of the cell with 4.98 guests per nm². The clean boundary has the same cutoffs, in its own repeat.", "structure_found_by": "The clean boundary is flat, ordered and at 0 K. 1,011 trials on interatomic potentials, ranked by the learned potential PET-MAD, proposed its forms, at the crystal's own composition. r²SCAN relaxed the best in a periodic bicrystal, whose boundaries are about 13 Å apart, and this is the lowest that ended soundly, or the simplest that ties with it. It was then set between two perfect crystals at r²SCAN's lattice, which were held at the offset of that bicrystal's grains, and r²SCAN relaxed the 20 Å between them again, in a slab with about 7 Å or more of each. At 1.24 guests per nm², a learned potential proposed the guest's sites, r²SCAN relaxed 6 of them, and the lowest sound one was taken. Each denser cell starts from that site in a smaller repeat, with no new search, so it needn't be the lowest form at its coverage, and whether it would form wasn't calculated. Every cell was relaxed as a bicrystal with guests at one of its two boundaries, whose grains could part and slide, and then between perfect crystals as the clean one was. The guests are an ordered array, and not a random one. The dilute guest had no moment over 0.1 μB, so no cell has spin.", "tests": "On 15 ordered grain boundaries in 11 conductors, 25 Å of each crystal in the slab changed the resistance by at most 0.5%. Relaxing a region about 10 Å thicker around each of those boundaries changed its resistance by at most 2%. As a second code, SIESTA with TBtrans repeated 200 of our smaller ordered boundaries in PBEsol, on the same structures and by the same formula. Of those, 95 had a guest, and 183 were drawn at random. It gave no result on 2 more. Our DFT code's whole resistance differed from SIESTA's by a median 1.3%, and by at most 20%. In seven null tests, in which the guest was the host's own atom in a shaken supercell, the resistance came within 1.5% of the clean boundary's, and our margin for a real change is twice that. Without the refined run, what the guests add in the main method moved by a median 0.2% of the clean boundary's resistance, and by at most 3%, in 51 cells of 19 cases. A null test at copper's coherent twin was then 3.6% off, so without that run the margin is 7% at a boundary that reflects under a tenth.", "lab_check": "We found no usable measurement of what a known amount of an impurity adds to a boundary's resistance. On elemental metals' clean boundaries this method missed its lab check, as in earlier studies, since real polycrystals resisted up to several times as much.", "the_dilute_site": {"about": "In r²SCAN, PBEsol and RPBE, on r²SCAN's structures, scaled to each method's lattice, at a fixed length and at 0 K. A negative energy favours the boundary over the guest's lowest such site in the bulk. In 20 tests, twice the area moved such an energy by about 0.04 eV on average (3 to 6% of the mean size), and by 0.2 eV at most. The lab check above isn't of these energies.", "sort": "an added atom", "distance_from_the_boundary's_plane_A": 0.0, "segregation_energy_eV": {"r²SCAN": -0.69, "PBEsol": -0.65, "RPBE": -0.62}}, "by_coverage": [{"guests_per_nm2": 1.24, "guests'_spacing_along_their_rows_and_between_those_A": [9.5, 8.5], "results": {"r²SCAN": {"specific_resistance_fOhm_m2": 0.478, "conductance_per_fOhm_m2": 0.6979, "perfect_crystal's_ballistic_conductance_per_fOhm_m2": 1.05, "percent_of_channels_reflected": 33.3, "program's_estimate_of_the_k_sum's_error_in_the_conductance_percent": 0.8}, "PBEsol": {"specific_resistance_fOhm_m2": 0.469, "conductance_per_fOhm_m2": 0.7039, "perfect_crystal's_ballistic_conductance_per_fOhm_m2": 1.05, "percent_of_channels_reflected": 33.0, "program's_estimate_of_the_k_sum's_error_in_the_conductance_percent": 0.8}, "LAK": {"specific_resistance_fOhm_m2": 0.491, "conductance_per_fOhm_m2": 0.691, "perfect_crystal's_ballistic_conductance_per_fOhm_m2": 1.05, "percent_of_channels_reflected": 33.9, "program's_estimate_of_the_k_sum's_error_in_the_conductance_percent": 0.7}}, "clean_boundary's_specific_resistance_fOhm_m2": {"r²SCAN": 0.29, "PBEsol": 0.28, "LAK": 0.305}, "added_resistance_fOhm_m2": {"r²SCAN": 0.188, "PBEsol": 0.188, "LAK": 0.186}, "added_as_percent_of_the_clean": {"r²SCAN": 65, "PBEsol": 67, "LAK": 61}, "agreement": "All 3 methods with a value have it raise the resistance, by 61% to 67%.", "in_r²SCAN": {"guest's_neighbours_within_1.25_times_its_shortest_bonds_A": {"Ni": [1.89, 1.89], "Al": [1.9, 1.9, 2.04, 2.06]}, "widening_over_the_clean_boundary_A": 0.04, "grains'_slide_from_the_start_A": 0.0, "largest_change_in_a_distance_under_3.5_A_from_the_start_A": 0.02, "guest's_Bader_charge_e": "left out, as the program doubted its basins"}}, {"guests_per_nm2": 2.49, "guests'_spacing_along_their_rows_and_between_those_A": [6.4, 6.3], "results": {"r²SCAN": {"specific_resistance_fOhm_m2": 0.693, "conductance_per_fOhm_m2": 0.6067, "perfect_crystal's_ballistic_conductance_per_fOhm_m2": 1.05, "percent_of_channels_reflected": 42.1, "program's_estimate_of_the_k_sum's_error_in_the_conductance_percent": 0.7}, "PBEsol": {"specific_resistance_fOhm_m2": 0.685, "conductance_per_fOhm_m2": 0.6112, "perfect_crystal's_ballistic_conductance_per_fOhm_m2": 1.05, "percent_of_channels_reflected": 41.8, "program's_estimate_of_the_k_sum's_error_in_the_conductance_percent": 0.7}, "LAK": {"specific_resistance_fOhm_m2": 0.707, "conductance_per_fOhm_m2": 0.6011, "perfect_crystal's_ballistic_conductance_per_fOhm_m2": 1.04, "percent_of_channels_reflected": 42.5, "program's_estimate_of_the_k_sum's_error_in_the_conductance_percent": 0.7}}, "clean_boundary's_specific_resistance_fOhm_m2": {"r²SCAN": 0.29, "PBEsol": 0.28, "LAK": 0.305}, "added_resistance_fOhm_m2": {"r²SCAN": 0.403, "PBEsol": 0.404, "LAK": 0.401}, "added_as_percent_of_the_clean": {"r²SCAN": 139, "PBEsol": 144, "LAK": 131}, "agreement": "All 3 methods with a value have it raise the resistance, by 131% to 144%.", "in_r²SCAN": {"guest's_neighbours_within_1.25_times_its_shortest_bonds_A": {"Ni": [1.9, 1.9], "Al": [1.9, 1.9, 2.05, 2.06]}, "widening_over_the_clean_boundary_A": 0.09, "grains'_slide_from_the_start_A": 0.0, "largest_change_in_a_distance_under_3.5_A_from_the_start_A": 0.11, "guest's_Bader_charge_e": -2.3}}, {"guests_per_nm2": 4.98, "guests'_spacing_along_their_rows_and_between_those_A": [4.0, 5.0], "results": {"r²SCAN": {"specific_resistance_fOhm_m2": 0.929, "conductance_per_fOhm_m2": 0.5306, "perfect_crystal's_ballistic_conductance_per_fOhm_m2": 1.05, "percent_of_channels_reflected": 49.3, "program's_estimate_of_the_k_sum's_error_in_the_conductance_percent": 0.7}, "PBEsol": {"specific_resistance_fOhm_m2": 0.925, "conductance_per_fOhm_m2": 0.5326, "perfect_crystal's_ballistic_conductance_per_fOhm_m2": 1.05, "percent_of_channels_reflected": 49.3, "program's_estimate_of_the_k_sum's_error_in_the_conductance_percent": 0.7}, "LAK": {"specific_resistance_fOhm_m2": 0.951, "conductance_per_fOhm_m2": 0.5238, "perfect_crystal's_ballistic_conductance_per_fOhm_m2": 1.04, "percent_of_channels_reflected": 49.8, "program's_estimate_of_the_k_sum's_error_in_the_conductance_percent": 0.7}}, "clean_boundary's_specific_resistance_fOhm_m2": {"r²SCAN": 0.29, "PBEsol": 0.28, "LAK": 0.305}, "added_resistance_fOhm_m2": {"r²SCAN": 0.639, "PBEsol": 0.645, "LAK": 0.646}, "added_as_percent_of_the_clean": {"r²SCAN": 220, "PBEsol": 230, "LAK": 212}, "agreement": "All 3 methods with a value have it raise the resistance, by 212% to 230%.", "in_r²SCAN": {"guest's_neighbours_within_1.25_times_its_shortest_bonds_A": {"Al": [1.9, 1.9, 2.04, 2.04], "Ni": [1.9, 1.9]}, "widening_over_the_clean_boundary_A": 0.17, "grains'_slide_from_the_start_A": 0.01, "largest_change_in_a_distance_under_3.5_A_from_the_start_A": 0.15, "guest's_Bader_charge_e": -2.34}}], "the_boundary": {"about": "In r²SCAN, for the clean boundary in the periodic bicrystal. A bond joins unlike atoms within 3.1 Å. An atom is disturbed if its neighbours lie, as a root mean square, over a tenth of the shortest bond from their places in either grain.", "lattice_constants_A": [2.864, 2.864, 2.864], "energy_J_m2": 0.427, "excess_volume_A3_per_A2": 0.12, "repeat's_area_A2": 20.1, "the_boundary's_plane_is": "a mirror", "disturbed_atoms_per_nm2": 29.9, "net_bonds_missing_per_nm2": 10.0, "shortest_distances_A": {"bicrystal": {"Al–Al": 2.61, "Al–Ni": 2.43, "Ni–Ni": 2.52}, "bulk": {"Al–Al": 2.86, "Al–Ni": 2.48, "Ni–Ni": 2.86}}}, "structure_at_4.98_guests_per_nm2": {"guest's_place_among_the_atoms_between_counted_from_0": 18, "repeat_in_the_plane_A": [[4.05, 0.0, 0.0], [0.0, 4.9602, 0.0]], "lower_crystal": {"fills_the_heights_below_A": 2.976, "vectors_A": [[4.05, 0.0, 0.0], [0.0, 4.9602, 0.0], [-2.025, 1.6534, 1.1691]], "atoms_A": [["Ni", 1.012, 3.315, 3.56], ["Al", 1.012, 4.142, 5.899]]}, "atoms_between_A": [["Al", 1.013, 0.837, 3.559], ["Ni", 1.013, 3.316, 3.562], ["Al", 3.038, 2.494, 4.731], ["Ni", 3.038, 0.018, 4.714], ["Al", 1.013, 4.143, 5.899], ["Ni", 1.013, 1.662, 5.894], ["Al", 3.038, 0.834, 7.063], ["Ni", 3.038, 3.312, 7.064], ["Al", 1.013, 2.481, 8.236], ["Ni", 1.013, 0.009, 8.242], ["Al", 3.038, 4.123, 9.38], ["Ni", 3.038, 1.623, 9.426], ["Ni", 1.013, 3.341, 10.558], ["Al", 1.013, 0.861, 10.606], ["Ni", 3.039, 0.086, 11.657], ["Al", 3.038, 2.451, 11.695], ["Ni", 1.013, 1.47, 13.062], ["Al", 1.012, 3.99, 13.062], ["N", 3.035, 3.767, 13.062], ["Al", 3.038, 2.451, 14.43], ["Ni", 3.039, 0.086, 14.468], ["Al", 1.013, 0.861, 15.519], ["Ni", 1.013, 3.341, 15.567], ["Ni", 3.038, 1.622, 16.698], ["Al", 3.038, 4.122, 16.745], ["Ni", 1.013, 0.008, 17.883], ["Al", 1.013, 2.481, 17.889], ["Ni", 3.038, 3.312, 19.06], ["Al", 3.038, 0.834, 19.062], ["Al", 1.013, 4.143, 20.226], ["Ni", 1.013, 1.662, 20.23], ["Al", 3.038, 2.494, 21.394], ["Ni", 3.038, 0.018, 21.411], ["Al", 1.013, 0.837, 22.566], ["Ni", 1.013, 3.315, 22.563]], "upper_crystal": {"fills_the_heights_above_A": 23.149, "vectors_A": [[-4.05, 0.0, 0.0], [0.0, -4.9602, 0.0], [2.025, -1.6534, 1.1691]], "atoms_A": [["Ni", 1.013, 4.968, 17.888], ["Al", 1.013, 4.141, 20.226]]}}, "run_times": ["r²SCAN relaxation between two leads, in our DFT code, 4 runs (58 to 233 atoms): 12 to 28 s each on one H200.", "r²SCAN relaxation of a bicrystal and its third vector, in our DFT code, 4 runs (88 to 177 atoms): 9 to 12 s each on one H200.", "r²SCAN transmission in our DFT code, 4 runs (86 to 345 atoms): 109 to 4,543 s each on one H200.", "PBEsol transmission in our DFT code, 4 runs (86 to 345 atoms): 82 to 2,119 s each on one H200.", "LAK transmission in our DFT code, 4 runs (86 to 345 atoms): 92 to 6,063 s each on one H200.", "r²SCAN relaxation of a bicrystal and its third vector, in our DFT code, 2 runs (44 to 45 atoms): 19 to 62 s each on 16 vCPUs (AMD EPYC)."]}